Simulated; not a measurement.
{"subject": "Diffusion of one Y adatom on bare CoSi₂(111), ending in a Si–Co–Si trilayer", "series": ["Adatoms on bare CoSi₂(111), ending in a Si–Co–Si trilayer, in which the adatom changes", "Y adatoms on bare faces of compounds and semiconductors, in which the substrate changes"], "substrate": "The cell has Co₂₇Si₅₄ and one adatom, in 11.26 × 11.26 Å at 120°, and is 23.1 Å high. The slab was cut from the bulk crystal, with 3 Si–Co–Si trilayers. The lowest is held at the bulk's places. Its lattice constants are r²SCAN+rVV10's. The clean slab was relaxed in each semilocal method, also from one random shake, which found nothing lower by over 0.02 eV.", "method": {"r²SCAN+rVV10": "Plane-wave PAW in the DFT code, with a cutoff of 510 eV (the middle of a smooth one), 3 × 3 k-points centred on Γ, Gaussian smearing of 0.15 eV extrapolated to zero, and a dipole correction. Sites and saddles were run without spin, unless a test of each found a lower magnetic state. Each site and saddle is converged to 0.03 eV/Å on DFT's own forces, and each saddle's DFT curvature along its path is negative or nearly zero, unless a doubt says otherwise. Forces had an SCF tolerance of 1e-6 eV an atom, which is looser than the default. Each energy had the default, and the program's search for lower electronic states.", "rev-vdW-DF2": "Converged in the same way in the same cell, with a cutoff of 420 eV. Its points began at r²SCAN+rVV10's, and it had no search of its own for other sites or paths.", "RPBE": "Converged in the same way in the same cell, with a cutoff of 420 eV. Its points began at r²SCAN+rVV10's, and it had no search of its own for other sites or paths.", "search": "The learned potential PET-OMat-S v1.0.0, corrected to this case's 12 r²SCAN+rVV10 points, proposed the structures. From 7 unlike places it found 2 sites and traced 2 paths between sites. Exchange with the surface's atoms isn't covered. Every energy here is DFT's, but which sites a saddle joins, and the stability of each point in other directions, rest on that corrected potential.", "left_out": "The energies have no zero-point or thermal part, and no spin–orbit coupling. The cell is neutral, and the surface has no defects but those named."}, "known_errors": ["Against 87 measured barriers on flat faces, mostly of metals, r²SCAN+rVV10's median error is 26% (0.08 eV), more often too high than too low, which misses our mark of 20%. Between cases that share an adatom or a substrate and differ by over 0.1 eV, it has the right order in 169 of 186 pairs, with a mean error of 47% of the mean difference. The measurements have errors too, and those of different laboratories sometimes differ severalfold. Only 9 of them aren't on metals (Ge(001), Si(001), TiO2(110), graphene), and there the median error is 31% (0.09 eV), or 26% in PBEsol.", "Against 26 measured adsorption energies of metal atoms, nearly all on metals, r²SCAN+rVV10's median error is 26% (0.53 eV; always guessing the measured median gives 15%), and it binds too strongly in 21. That misses our mark of 10%.", "A harder search from other starts, begun on another potential, was made for 19 random cases of this sort (4 slower ones, on the less symmetric faces above all, had not ended, and may do worse). It changed 1 of 18 barriers by over 0.03 eV (+0.12 eV), and 3 more had a value in only one of the searches. Rearranged structures are only met by chance, and it met one over 0.1 eV below the usual search's lowest in 4 of those cases. In one its lowest site was 0.1 eV (3%) lower.", "Thicker or wider slabs of this sort weren't tried with an adatom."], "meanings": "An adsorption energy is from the clean slab and the free atom, and is negative where the atom binds. A barrier for hopping is the highest saddle on the lowest route that was found from the adatom's lowest site to a copy of it, less that site's energy. A structure counts as rearranged, and not as a site, if an atom of the slab has left its place, or if the adatom lies over 2 Å below where it would touch the slab from above (by covalent radii).", "energies_eV": {"barrier for hopping, in the easiest direction": {"r²SCAN+rVV10": 0.998, "rev-vdW-DF2": 0.867, "RPBE": 0.923}, "adsorption energy": {"r²SCAN+rVV10": -6.619, "rev-vdW-DF2": -6.067, "RPBE": -5.569}}, "agreement_between_methods": ["The barrier for hopping spans 0.131 eV among these 3 methods, or 14% of their mean size.", "The adsorption energy spans 1.050 eV among these 3 methods, or 17% of their mean size.", "They agree on the sign of each energy that more than one of them gives."], "rates_per_second": {"about": "At 25, 100, 250 and 400 °C, for crossing one copy of that saddle from the site that its barrier counts from, by transition-state theory with no tunnelling or recrossing. Every method takes r²SCAN+rVV10's prefactors, which treat the adatom alone, on a held slab, as a quantum harmonic oscillator. The prefactors haven't been checked against measurements, and an error of 0.1 eV in a barrier changes a rate 49-fold at 25 °C and 5.6-fold at 400 °C.", "hopping, in the easiest direction": {"prefactor": "4.0e12, 4.0e12, 4.0e12, 4.0e12 (from vibrations of 3.9, 3.9 and 5.2 THz at the site, and 3.6 and 5.7 THz across the saddle)", "r²SCAN+rVV10": "5.4e-5, 1.3e-1, 9.7e2, 1.3e5", "rev-vdW-DF2": "8.9e-3, 7.8e0, 1.8e4, 1.3e6", "RPBE": "1.0e-3, 1.4e0, 5.1e3, 4.9e5", "fastest_over_slowest": "1.6e2, 59, 18, 9.6"}}, "routes_in_r²SCAN+rVV10": {"barrier for hopping, in the easiest direction": "Routes of this height span the whole plane. On the corrected potential one of them has 2 moves, of 2.1 and 2.2 Å, and advances by (1.9, -3.2) Å."}, "sites_and_saddles_in_r²SCAN+rVV10": {"lowest site": {"nearest_neighbours_A": "3 Si at 2.74, 1 Si at 2.96, 3 Co at 2.96", "height_over_the_clean_slab's_outermost_atom_A": 1.46, "most_displaced_atom_of_the_slab": "Si, by 0.15 Å", "adatom's_Bader_charge_e": 1.64, "adatom's_Hirshfeld_moment_muB": 0.0, "change_in_the_work_function_eV": -1.57, "atoms_around_the_adatom_A": "Y 0.00 0.00 0.00; Si 2.00 1.16 -1.47; Si 0.00 -2.31 -1.47; Si -2.00 1.16 -1.47; Si 0.00 0.00 -2.96; Co 1.85 -1.07 -2.04; Co -1.86 -1.07 -2.04; Co 0.00 2.14 -2.04"}, "saddle of the hop": {"energy_over_the_lowest_site_eV": 0.998, "nearest_neighbours_A": "1 Co at 2.47, 1 Si at 2.74, 1 Si at 2.75", "height_over_the_clean_slab's_outermost_atom_A": 1.74, "most_displaced_atom_of_the_slab": "Si, by 0.14 Å", "adatom's_Bader_charge_e": 1.52, "adatom's_Hirshfeld_moment_muB": 0.0, "change_in_the_work_function_eV": -1.7, "adatom's_rough_share_of_the_motion_along_the_path": 0.9, "atoms_around_the_adatom_A": "Y 0.00 0.00 0.00; Co -0.48 -0.27 -2.40; Si 1.46 -1.46 -1.80; Si -0.54 2.01 -1.79; Si -2.37 -1.36 -1.68; Si 1.39 0.81 -3.22; Co 3.26 -0.26 -2.39; Co 1.40 2.97 -2.38; Si -0.50 -2.44 -3.22; Si -2.36 0.80 -3.22; Si 3.28 1.90 -1.73"}, "other site 1": {"energy_over_the_lowest_site_eV": 0.945, "nearest_neighbours_A": "1 Co at 2.45", "height_over_the_clean_slab's_outermost_atom_A": 1.75, "most_displaced_atom_of_the_slab": "Si, by 0.08 Å", "adatom's_Bader_charge_e": 1.52, "adatom's_Hirshfeld_moment_muB": 0.0, "change_in_the_work_function_eV": -1.67, "atoms_around_the_adatom_A": "Y 0.00 0.00 0.00; Co 0.00 0.00 -2.45; Si 0.00 2.24 -1.76; Si 1.94 -1.12 -1.76; Si -1.94 -1.12 -1.76; Si 1.87 1.08 -3.23; Si -1.88 1.08 -3.23; Si 0.00 -2.17 -3.23"}}, "clean_surface": {"work_function_eV": {"r²SCAN+rVV10": 5.36, "rev-vdW-DF2": 5.28, "RPBE": 5.04}}, "free_atom": {"moment_muB": {"r²SCAN+rVV10": 1.0, "rev-vdW-DF2": 1.0, "RPBE": 1.0}}, "run_times": ["r²SCAN+rVV10 relaxation of a clean slab (81 atoms): 831 s on 16 vCPUs (AMD EPYC).", "search for sites and paths on the learned potential PET-OMat-S v1.0.0 (82 atoms): 114 s on 8 vCPUs (AMD EPYC).", "r²SCAN+rVV10 single points that steer the search in the DFT code, 3 runs (82 atoms): 12 to 17 s each on one H100.", "search for sites and paths on the learned potential PET-OMat-S v1.0.0, corrected to the DFT points so far, 4 runs (82 atoms): 101 to 150 s each on 8 vCPUs (AMD EPYC, Intel Xeon).", "r²SCAN+rVV10 points that settle a minimum, and its search for lower states, in the DFT code, 2 runs (82 atoms): 36 to 47 s each on one H100.", "r²SCAN+rVV10 points that settle a saddle, and its search for lower states, in the DFT code (82 atoms): 38 s on one H100.", "r²SCAN+rVV10 single point of a clean slab, with the search for lower states, in the DFT code (81 atoms): 349 s on 16 vCPUs (AMD EPYC).", "r²SCAN+rVV10 states of a free atom in the DFT code (1 atoms): 197 s on 8 vCPUs (Intel Xeon).", "r²SCAN+rVV10 single points for the adatom's vibrations in the DFT code, 2 runs (82 atoms): 20 to 36 s each on one H100.", "rev-vdW-DF2 relaxation of a clean slab, 2 runs (81 atoms): 42 to 301 s each on 16 vCPUs (AMD EPYC).", "rev-vdW-DF2 single point of a clean slab, with the search for lower states, in the DFT code (81 atoms): 312 s on 16 vCPUs (AMD EPYC).", "rev-vdW-DF2 states of a free atom in the DFT code (1 atoms): 65 s on 8 vCPUs (Intel Xeon).", "rev-vdW-DF2 points that settle a minimum, and its search for lower states, in the DFT code (82 atoms): 24 s on one H100.", "rev-vdW-DF2 points that settle a saddle, and its search for lower states, in the DFT code (82 atoms): 34 s on one H100.", "RPBE relaxation of a clean slab, 2 runs (81 atoms): 31 to 265 s each on 16 vCPUs (AMD EPYC, Intel Xeon).", "RPBE single point of a clean slab, with the search for lower states, in the DFT code (81 atoms): 216 s on 16 vCPUs (AMD EPYC).", "RPBE states of a free atom in the DFT code (1 atoms): 20 s on 8 vCPUs (AMD EPYC).", "RPBE points that settle a minimum, and its search for lower states, in the DFT code (82 atoms): 36 s on one H100.", "RPBE points that settle a saddle, and its search for lower states, in the DFT code (82 atoms): 34 s on one H100."]}